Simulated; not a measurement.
{"formula": "C20H8Cl2N4O4", "space_group": "P2_1/c", "property": "spin–orbit splittings at the band edges", "method": {"name": "r²SCAN with spin–orbit coupling", "program": "dft", "known_error": "In our tests on 11 semiconductors with no atom heavier than tellurium, r²SCAN's split-off energies were typically 5% under the measured ones (in Carrier and Wei, arXiv:cond-mat/0403409), while its gaps are usually too narrow, and its spin splittings have had only one test against measurement (Sakano et al., arXiv:1205.3005)."}, "notes": ["The bands, and so the gap, were made self-consistent with spin–orbit coupling, with no atom moved.", "The crystal has an inversion, which with time reversal keeps every level twofold, so no band's spins are split.", "Coordinates of k are in the reciprocal axes of the conventional cell.", "The remaining notes are on the crystal's structure and ground state.", "In a crystal of molecules, the gap in r²SCAN+rVV10 was typically 35 to 45% narrower than by G₀W₀ in our tests."], "structure": {"cell": {"a": 7.938, "b": 7.52, "c": 13.46, "beta": 93.8}, "sites": [["C", "4e", 0.0268, 0.2235, 0.1413], ["C", "4e", 0.0738, 0.0984, 0.6317], ["C", "4e", 0.1377, 0.1087, 0.1947], ["C", "4e", 0.1617, 0.0221, 0.9249], ["C", "4e", 0.2285, 0.0496, 0.6779], ["C", "4e", 0.2729, 0.7352, 0.9268], ["C", "4e", 0.2903, 0.1747, 0.2344], ["C", "4e", 0.3391, 0.0305, 0.9648], ["C", "4e", 0.4057, 0.6408, 0.4663], ["C", "4e", 0.4304, 0.1784, 0.9981], ["H", "4e", -0.0061, 0.0011, 0.5931], ["H", "4e", 0.1071, 0.5292, 0.7048], ["H", "4e", 0.3795, 0.087, 0.2744], ["H", "4e", 0.3789, 0.188, 0.4948], ["O", "4e", 0.0616, 0.1427, 0.9165], ["O", "4e", 0.2822, 0.576, 0.9177], ["N", "4e", 0.1285, 0.6593, 0.4007], ["N", "4e", 0.3371, 0.1552, 0.7272], ["Cl", "4e", 0.289, 0.6731, 0.1731]], "relaxed_in": "r²SCAN+rVV10", "starting_structure": "a measured one from the Crystallography Open Database"}, "values": {"r²SCAN_gap_without_the_coupling_eV": 2.42, "r²SCAN_gap_with_the_coupling_eV": 2.42, "valence_top_at": "near k = (0.5, 0.08, 0.03)", "conduction_bottom_at": "Γ", "valence_spin_splitting_meV": 0, "valence_spin_splitting_coefficient_α_eV_Å": 0, "conduction_spin_splitting_meV": 0, "conduction_spin_splitting_coefficient_α_eV_Å": 0}, "ground_state": {"method": "r²SCAN+rVV10", "program": "dft", "energy_above_hull_meV_per_atom": 281, "magnetic_order": "none"}, "notes_on_the_results": {"notes": ["Without the coupling, neither edge is a threefold level that lies clear of the other bands, so no split-off energy is given.", "The remaining notes are on the crystal's structure and ground state.", "Its volume ends 6% smaller and its cell's c ends 6% shorter than in the measured structure from which it began. The calculation leaves out thermal and zero-point expansion."]}, "run_times": {"this_property": ["r²SCAN single point, 2 runs (76 atoms): 5 s (12 k-points) and 12 s (60 k-points) on 16 vCPUs (AMD EPYC).", "r²SCAN single point with band energies, 2 runs (76 atoms, 12 k-points): 16 s (bands at 10 k-points) and 19 s (bands at 26 k-points) on 16 vCPUs (Intel Xeon).", "r²SCAN+SOC single point with band energies (76 atoms, 12 k-points, with a search for the band edges over many further k-points): 38 s on 16 vCPUs (Intel Xeon).", "Together these used 24 vCPU-minutes."]}}